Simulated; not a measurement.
{"formula": "Ba3CoC4", "space_group": "C2/m", "property": "plasma frequency and Fermi velocity", "method": {"name": "r²SCAN", "program": "The DFT code and BoltzTraP2 26.3.1", "known_error": "In our tests on 28 metals, its plasma frequencies missed the measured ones by 13% in the median and were mostly too high, most of all in the magnets Fe and FeSn, at 1.7 and 2.6 times the measured."}, "notes": ["BoltzTraP2 interpolated the bands from 513 irreducible k-points. The sums over the Fermi surface are at 300 K, without spin–orbit coupling. The plasma frequency is Drude's, unscreened. All electrons are taken to have one mean free path λ, which isn't calculated. Correlations that make electrons heavier are left out.", "These are the figures of the magnetic order that is given, and can change much with that order.", "The remaining notes are on the crystal's structure and ground state.", "r²SCAN puts the magnetic metals Cr, Fe and Co too low in energy beside many of their compounds, so one that has been made can seem unstable, most of all where that element is among its competing phases.", "r²SCAN can give a metal moments that are too large, or that the real one lacks, and can choose the wrong order."], "structure": {"cell": {"a": 16.881, "b": 4.058, "c": 5.015, "beta": 99.79}, "sites": [["Ba", "2a", 0, 0, 0], ["Ba", "4i", 0.1709, 0, 0.7129], ["Co", "2d", 0, 0.5, 0.5], ["C", "4i", 0.347, 0, 0.7716], ["C", "4i", 0.4092, 0, 0.6517]], "relaxed_in": "r²SCAN", "starting_structure": "a calculated one from the Alexandria database"}, "values": {"plasma_frequency_eV": 1.65, "rms_fermi_velocity_1e5_m_per_s": 2.43, "resistivity_times_mean_free_path_1e-16_ohm_m2": 48.1, "lowest_plasma_frequency_eV": 1.14, "highest_plasma_frequency_eV": 1.91, "resistivity_times_mean_free_path_along_best_axis_1e-16_ohm_m2": 37.0, "resistivity_times_mean_free_path_along_worst_axis_1e-16_ohm_m2": 86.4}, "ground_state": {"method": "r²SCAN", "program": "dft", "energy_above_hull_meV_per_atom": 42, "magnetic_order": "antiferromagnetic"}, "notes_on_the_results": {"notes": ["The plasma frequency is 1.91 eV along b, 1.79 at 24° from [10−1] and 1.14 at 33° from [101], with a root mean square of 1.65. On their own k-mesh, these sums have 0.37 states per eV and atom at the Fermi level.", "The resistivity times λ is 37.0 × 10⁻¹⁶ Ω m² along b, 42.2 at 22° from [10−1] and 86.4 at 35° from [101], with a harmonic mean of 48.1."]}, "run_times": {"this_property": ["r²SCAN single point with band energies, 5 runs (16 atoms, 288 k-points, spin-polarised): from 27 s (bands at 69 k-points) to 62 s (bands at 320 k-points) on 16 vCPUs (AMD EPYC), summing to 3.0 min.", "BoltzTraP2, band interpolation and Boltzmann transport, 3 runs (16 atoms, 10 bands): from 3 s (69 irreducible k-points) to 5 s (513 irreducible k-points) on 4 vCPUs (AMD EPYC), summing to 12 s.", "Together these used 49 vCPU-minutes."]}}